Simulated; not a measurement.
{"formula": "La5O2NS4", "space_group": "C2/m", "property": "point defect", "of": {"defect": "Pm on La's site", "site": ["La", "4i", 0.0778, 0, 0.5933]}, "method": {"name": "r²SCAN supercell at one k-point, searched from several starting structures in PBEsol, corrected for its size, and set against HSE06's band edges, with the 4f electrons of Pm held in the core, as many as Pm³⁺ has", "program": "VASP 6.6.1, with our DFT code for the band edges and the permittivity, and pydefect 0.10.1 for the correction", "known_error": "This sort of defect wasn't checked systematically, but donors' levels deeper than 0.1 eV were 0.4 eV from measured ones on average, and anion vacancies' 0.6 eV; any level at which the 4f shell of Pm gains or loses an electron is missing, and so is any charge that needs one; formation energies were 0.5 eV off for Schottky and Frenkel pairs, nearly all in halides, and a like calculation of neutral oxygen vacancies was 0.8 eV off."}, "notes": ["The remaining notes are on the crystal's structure and ground state.", "The gap in r²SCAN is typically 20 to 30% too narrow, by our tests."], "caution": "Some of these results are doubtful; see the notes after them.", "values": {"host_band_gap_eV": 2.27, "stable_charges": [1, 0], "transition_levels": [{"charges": "+1/0", "above_valence_band_eV": 0.19, "below_conduction_band_eV": 2.08}], "formation_energy_with_fermi_level_at_valence_band_top_eV": {"+1": -0.19, "0": 0.0, "-1": 2.38}, "formation_energy_with_fermi_level_in_mid_gap_eV": 0.0, "growth_for_these_energies": {"favours_the_defect": "most", "chemical_potentials_from_elements_at_0_K_eV": {"Pm": -2.68, "La": -2.79}, "in_equilibrium_with": ["solid La₃NS₃ from the Materials Project", "solid Pm₂O₂S (structure by analogy)"]}, "unpaired_electrons_outside_4f_shells": {"+1": 1, "0": 0}, "capture_of_a_carrier": {"charge_before": 1, "captures": "electron", "zero_phonon_line_eV": 2.08, "relaxation_energy_eV": 0.56, "mean_phonon_energy_meV": 38, "huang_rhys_factor": 14.7, "classical_barrier_to_nonradiative_capture_eV": 1.03, "emission_peak_if_radiative_eV": 1.52, "emission_width_at_300_K_eV": 0.44}}, "structure": {"cell": {"a": 15.784, "b": 4.097, "c": 16.79, "beta": 101.04}, "sites": [["La", "4i", 0.0165, 0, 0.1673], ["La", "4i", 0.0778, 0, 0.5933], ["La", "4i", 0.2667, 0, 0.2064], ["La", "4i", 0.3592, 0, 0.5859], ["La", "4i", 0.3756, 0, 0.9755], ["O", "4i", 0.1379, 0, 0.0964], ["O", "4i", 0.4966, 0, 0.0857], ["N", "4i", 0.0728, 0, 0.4504], ["S", "4i", 0.1785, 0, 0.9005], ["S", "4i", 0.2869, 0, 0.4058], ["S", "4i", 0.3424, 0, 0.7567], ["S", "4i", 0.453, 0, 0.2836]], "relaxed_in": "r²SCAN", "starting_structure": "a calculated one from the Materials Project"}, "ground_state": {"method": "r²SCAN", "program": "our DFT code", "energy_above_hull_meV_per_atom": 3, "magnetic_order": "none"}, "notes_on_the_results": {"notes": ["Charges from +2 to −2 were calculated, in a supercell of 72 atoms whose images lie 10.0 Å apart. There, at one mean-value k-point, away from Γ, VASP relaxed 15 defect structures with PBEsol, and then, with r²SCAN, the best at each charge that the defect held. A relaxation stops, often at its first step in the second functional, once it is predicted to gain under 4 meV more in the first or 8 meV in the second, and that gain is counted. One that runs out of steps may have up to 50 meV left. The size correction (after Kumagai and Oba) uses a static permittivity of 19 to 21 by axis. Of three sites it is on the one that is lowest at a charge of 0, by 0.08 and 0.13 eV in PBEsol. Its other charges were started only there, and on another site its levels may differ. Of the five sites that La has, only three were calculated.", "Aligned by the mean electrostatic potential, HSE06's valence-band top lies 0.40 eV below r²SCAN's, and its conduction-band bottom 0.16 eV above r²SCAN's, whose gap is 1.71 eV with the supercell's settings. Unless it is said below, a deep level stays put while those edges move, so its depth changes by that edge's shift.", "No negative state was found to be stable in the gap (though the crossing (0/−1) lies only 0.11 eV inside the conduction band).", "At a charge of 0, it has 2 N at 2.34 Å and 4 S at 2.91 to 2.97 Å, where La had 2 N at 2.35 to 2.39 Å and 4 S at 2.96 to 3.01 Å. At a charge of +1, with one unpaired electron and 73% of the atoms' spin on two N, it has 2 N at 2.34 Å and 4 S at 2.88 to 2.93 Å, where La had 2 N at 2.35 to 2.39 Å and 4 S at 2.96 to 3.01 Å.", "These energies put the crystal 3 meV per atom above its competing phases of other formulas, which is within the functional's error, so it is taken as level with them, which narrows the chemical potentials' range or fixes them.", "At a charge of +1 the defect can capture an electron from the conduction-band bottom, which frees 2.08 eV. The atoms then move, by 2.4 amu^½ Å in mass-weighted distance, and give 0.56 eV to phonons, so the emission peaks at 1.52 eV. Of that relaxation, 0.17 eV is the correction for the cell's size, mostly for the ions' polarisation beyond it. The motion and its forces are only those within the cell. By the forces that set off that motion, the phonons' mean energy is 38 meV, and so the Huang–Rhys factor is 15. That makes the band 0.35 eV wide at half its height in the cold, and 0.44 eV at 300 K. The two states' parabolas cross 1.0 eV up, which is the classical barrier to capture without light. Any error in HSE06's gap passes into these energies. Stiff modes rule the phonons' mean energy, so the Huang–Rhys factor is a lower bound. This isn't the light of a transition within Pm's own d or f shells, which wasn't calculated. In our tests in GaN, this method's emission peaks were 0.15 to 0.9 eV too low.", "The 4f electrons of Pm are held in the core, so any band edge, level or trapping that they would bring is left out. Much of the conduction-band bottom lies on La, whose 4f levels r²SCAN misplaces, so the defect's levels are less sure than usual.", "With the Fermi level at the valence-band top, the formation energy is 1.00 eV at a charge of +2. By these runs that charge is never stable, and in a larger cell the defect may not keep it.", "N₂ and O₂ are taken as no richer than at 1000 K and 1 bar, and all else is at 0 K. With the Fermi level less than 0.19 eV above the valence-band top its energy is below zero, so it would form until it had pushed the Fermi level back.", "At a charge of −1, where it isn't stable, the last carriers may be the band's own, which only so small a cell holds near the defect. The level (+1/0) lies inside r²SCAN's own valence band, and would leave the gap if it moved with that edge to HSE06's. An electron that might trap itself beside it wasn't sought. Only the nearest neighbours are listed, so longer bonds may be left out."]}, "run_times": {"this_property": ["Our DFT code, r²SCAN single point (24 atoms, 24 k-points): 19 s on 4 vCPUs (Intel Xeon).", "Our DFT code, HSE06 single point with band energies (24 atoms, 24 k-points, bands at 3 k-points): 4.4 min on 32 vCPUs (Intel Xeon).", "Our DFT code, r²SCAN single point with band energies (24 atoms, 40 k-points, bands at 4 k-points): 13 s on 16 vCPUs (Intel Xeon).", "Our DFT code, r²SCAN DFPT Γ-point phonons, permittivity and Born charges with their ground state (24 atoms, 40 k-points, 160-point k-mesh for the field's response in a reduced basis): 66 min on 16 vCPUs (AMD EPYC).", "pydefect, finite-size charge corrections, 21 runs: 1 to 11 s each on 4 vCPUs, summing to 57 s.", "Its runs, timed or not, include those on the perfect crystal, and any on an element, but not those behind its hull of competing phases."]}}